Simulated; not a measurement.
{"formula": "La2Sn2O7", "space_group": "Fd-3m", "property": "infrared spectrum", "method": {"name": "r²SCAN, from the harmonic vibrations at Γ and the Born charges", "program": "dft", "known_error": "In our tests of r²SCAN on 200 measured infrared and Raman lines of 41 crystals, half of the frequencies were within 1.6% and nine in ten within 7%, soft ones worst, but no intensity was compared with a measurement."}, "notes": ["By symmetry, the optical modes are A1g + Eg + 4T2g, seen in Raman spectra alone; 7T1u, seen in infrared spectra alone; and 3A2u + 3Eu + 2T1g + 4T2u, seen in neither.", "The lines are at their harmonic, transverse frequencies. Stability away from Γ wasn't calculated. Only some are described one by one, mostly the strongest. Intensities are areas, averaged over directions and for a mole of the formula as it's written. A relative one has the largest as 100, and is null where symmetry forbids the line. Only the main shares of the kinetic energy are given. A line with no motion named may still stretch bonds.", "The values leave out spin–orbit coupling.", "The remaining notes are on the crystal's structure and ground state.", "The gap in r²SCAN is typically 20 to 30% too narrow, by our tests."], "structure": {"origin_choice": 2, "cell": {"a": 10.728}, "sites": [["La", "16c", 0, 0, 0], ["Sn", "16d", 0.5, 0.5, 0.5], ["O", "8a", 0.125, 0.125, 0.125], ["O", "48f", 0.4201, 0.125, 0.125]], "relaxed_in": "r²SCAN", "starting_structure": "a calculated one from the Materials Project"}, "values": {"infrared_active_lines": 7, "strongest_line_cm-1": 343, "its_intensity_km_per_mol": 4736, "total_intensity_km_per_mol": 8960, "highest_polar_longitudinal_frequency_cm-1": 649, "lines": [{"frequency_cm-1": 68, "symmetry": "T2u", "relative_intensity": null, "raman_active": false, "kinetic_energy": "La 98%"}, {"frequency_cm-1": 105, "symmetry": "T1u", "relative_intensity": 4, "raman_active": false, "kinetic_energy": "Sn 46%, La 44%"}, {"frequency_cm-1": 146, "symmetry": "T1u", "relative_intensity": 4, "raman_active": false, "kinetic_energy": "La 86%"}, {"frequency_cm-1": 205, "symmetry": "T1u", "relative_intensity": 30, "raman_active": false, "kinetic_energy": "Sn 58%, O 34%"}, {"frequency_cm-1": 318, "symmetry": "T1u", "relative_intensity": 11, "raman_active": false, "kinetic_energy": "O 76%, Sn 18%"}, {"frequency_cm-1": 343, "symmetry": "T1u", "relative_intensity": 100, "raman_active": false, "kinetic_energy": "O 79%"}, {"frequency_cm-1": 376, "symmetry": "T1u", "relative_intensity": 6, "raman_active": false, "kinetic_energy": "O 82%, Sn 16%"}, {"frequency_cm-1": 565, "symmetry": "T1u", "relative_intensity": 33, "raman_active": false, "kinetic_energy": "O 95%", "motion": "stretches Sn–O"}, {"frequency_cm-1": 686, "symmetry": "T2g", "relative_intensity": null, "raman_active": true, "kinetic_energy": "O 100%", "motion": "stretches Sn–O"}], "all_absorbing_lines_cm-1": [105, 146, 205, 318, 343, 376, 565], "their_relative_intensities": [4, 4, 30, 11, 100, 6, 33]}, "ground_state": {"method": "r²SCAN", "program": "dft", "energy_above_hull_meV_per_atom": 0, "magnetic_order": "none"}, "notes_on_the_results": {"notes": ["The Born charges, as means over directions and each element's atoms, are 4.11 for La, 4.22 for Sn and −2.38 for O. A flat surface's strongest phonon polariton, at which the permittivity is −1, lies at 625 cm⁻¹."]}, "run_times": {"this_property": ["r²SCAN DFPT Γ-point phonons, permittivity and Born charges with their ground state (22 atoms, 3×3×3 k-mesh, 4×4×4 k-mesh for the field's response in a reduced basis): 5.0 min on 16 vCPUs (AMD EPYC)."]}}